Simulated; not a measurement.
{"formula": "Li3SbS3", "space_group": "Pna2_1", "property": "surface energy and band edges", "of": {"face": "(0 0 1)", "terminations": ["half a plane of LiS, with Sb at 1.86 Å beneath it as cut", "half a plane of LiS, with Li at 0.42 Å beneath it as cut"]}, "method": {"name": "r²SCAN on a slab", "program": "dft"}, "notes": ["The cut leaves half of one plane on each side, and a face that ends in a whole plane can have very different values.", "The cut breaks 14.7 Li–S (2.44 to 2.78 Å) and 1.8 Sb–S (2.44 Å) bonds per nm², for the two new faces together.", "The slab's two sides differ, so its energy and stress are their means, and any pair of numbers is in the order of the terminations.", "The slab is bare and stoichiometric. A learned potential (PET-OMat) chose its cut.", "The values leave out spin–orbit coupling.", "The remaining notes are on the crystal's structure and ground state.", "The gap in r²SCAN is typically 20 to 30% too narrow, by our tests."], "caution": "Some of these results are doubtful; see the notes after them.", "structure": {"cell": {"a": 8.005, "b": 6.796, "c": 10.128}, "sites": [["Li", "4a", 0.06, 0.0436, 0], ["Li", "4a", 0.0888, 0.3458, 0.4585], ["Li", "4a", 0.2431, 0.3747, 0.1588], ["Sb", "4a", 0.2368, 0.3948, 0.7751], ["S", "4a", 0.0368, 0.1384, 0.2663], ["S", "4a", 0.1607, 0.696, 0.4583], ["S", "4a", 0.178, 0.7041, 0.0818]], "relaxed_in": "r²SCAN", "starting_structure": "a calculated one from the Materials Project", "slab": {"atoms": 84, "thickness_A": 30.4, "surface_cell": {"a": 6.8, "b": 8.0, "gamma": 90.0}}}, "values": {"mean_surface_energy_J_per_m2": null, "ionisation_energy_eV": null, "electron_affinity_eV": null}, "ground_state": {"method": "r²SCAN", "program": "dft", "energy_above_hull_meV_per_atom": 0, "magnetic_order": "none"}, "notes_on_the_results": {"notes": ["As cut, the slab has an electric field inside, from a polar cut or from charge that passes between its sides, and it wasn't relaxed. Another termination of this face needn't have one. Such a field tilts a slab's levels, and makes its energy depend on its thickness. So its figures are unreliable, and none is given as a value.", "The remaining notes are on the crystal's structure and ground state.", "Learned potentials relaxed some other structures of this formula and put them higher, and DFT didn't calculate them, so one may still be lower."], "on_the_method": {"known_error": "None applies, since it gives no value."}}, "run_times": {"this_property": ["The learned potential PET-OMat, first guess at the structure, which DFT may not use (28 atoms): 9 s on 4 vCPUs (AMD EPYC).", "The learned potential PET-OMat, screening and relaxations of candidate slabs, 5 runs (at most 128 atoms): from 2.2 min (1 face) to 10 min (13 faces) on 16 vCPUs, summing to 23 min.", "r²SCAN relaxation in a fixed cell, 2 runs (6 k-points, cell with vacuum): 29 s (56 atoms, 5 steps) and 34 s (84 atoms, 4 steps) on 16 vCPUs (AMD EPYC).", "r²SCAN single point, 25 runs: from 13 s (56 atoms, 4 k-points, cell with vacuum) to 8.0 min (168 atoms, 32 k-points, cell with vacuum) on 16 vCPUs (AMD EPYC), summing to 41 min.", "r²SCAN single point, 5 runs (28 atoms): from 14 s (18 k-points) to 29 s (30 k-points) on 4 vCPUs (AMD EPYC), summing to 97 s.", "r²SCAN single point with band energies (84 atoms, 6 k-points, bands at 14 k-points, cell with vacuum): 57 s on 16 vCPUs (AMD EPYC).", "r²SCAN single point with band energies, 2 runs (28 atoms, bands at 1 k-point): 17 s (18 k-points) and 18 s (24 k-points) on 4 vCPUs (AMD EPYC).", "HSE06 single point with band energies (28 atoms, 24 k-points, bands at 4 k-points): 31 s on 32 vCPUs (AMD EPYC).", "HSE06 single point (56 atoms, 4 k-points, cell with vacuum): 60 s on 16 vCPUs (AMD EPYC).", "Together these used 18 vCPU-hours.", "These runs were for 9 cuts of its faces together."]}}